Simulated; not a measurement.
{"series": "Responses to fields and strains: Hf0.5Zr0.5O2 with n Y on cation sites, n Sc on cation sites and n anion vacancies, in a cell of 32 formula units, stress-free", "what_changes": "the number n", "about": "These values are gathered from the members' own records, and the series may have further members that aren't given here. A pair of members is compared in the methods that have both. The methods disagree on it if two put it in opposite orders, each by more than any stated margin, and it's otherwise too close to tell if one is within that margin. Signs are counted likewise. A percentage is null where the mean size is within the margin. Agreement between methods doesn't show that they're right.", "quantities": [{"quantity": "the polar phase's mean static permittivity", "methods_and_checks": ["DFT, for one domain at 0 K, from structures that the learned potential PET-MAD proposed. Each functional has its own relaxations. Against measurements, the static permittivity of stress-free cells in r²SCAN+rVV10 had errors of −31 to +145% (8 values) in HfO2 and its alloys and −11 to +27% (6 values) in ZrO2 and its alloys."], "members": [{"member": "n = 0 (Hf16Zr16O64)", "r²SCAN+rVV10": 22.9, "r²SCAN": 23.6, "PBEsol": 24.2, "LDA": 22.7, "HSE06": 22.7}, {"member": "n = 1 (Hf15Zr15YScO63)", "r²SCAN+rVV10": 22.6, "r²SCAN": 23.3, "PBEsol": 23.9, "LDA": 22.6, "HSE06": 22.4}, {"member": "n = 2 (Hf14Zr14Y2Sc2O62)", "note": "In every method the polar cell lies 33 to 42% of the way from the pure phase to the tetragonal phase, so its piezoelectric constants can be far from an undistorted one's.", "r²SCAN+rVV10": 36.6, "r²SCAN": 36.6, "PBEsol": 39.4, "HSE06": 33.7}], "agreement": {"margin": 0.3, "all methods": {"on_each_member's_sign": {"agree": 3, "disagree": 0}, "on_each_pair's_order": {"agree": 2, "disagree": 0, "too_close_to_tell": 1}}, "r²SCAN against r²SCAN+rVV10": {"on_each_member's_sign": {"agree": 3, "disagree": 0}, "on_each_pair's_order": {"agree": 2, "disagree": 0, "too_close_to_tell": 1}, "mean_difference": 0.467, "mean_absolute_difference_as_percent_of_the_mean_size": 1.7, "mean_absolute_difference_in_changes_between_members_as_percent_of_their_mean_size": 5.0}, "PBEsol against r²SCAN+rVV10": {"on_each_member's_sign": {"agree": 3, "disagree": 0}, "on_each_pair's_order": {"agree": 2, "disagree": 0, "too_close_to_tell": 1}, "mean_difference": 1.8, "mean_absolute_difference_as_percent_of_the_mean_size": 6.6, "mean_absolute_difference_in_changes_between_members_as_percent_of_their_mean_size": 10.7}, "HSE06 against r²SCAN+rVV10": {"on_each_member's_sign": {"agree": 3, "disagree": 0}, "on_each_pair's_order": {"agree": 2, "disagree": 0, "too_close_to_tell": 1}, "mean_difference": -1.1, "mean_absolute_difference_as_percent_of_the_mean_size": 4.0, "mean_absolute_difference_in_changes_between_members_as_percent_of_their_mean_size": 19.3}, "LDA against r²SCAN+rVV10": {"on_each_member's_sign": {"agree": 2, "disagree": 0}, "on_each_pair's_order": {"agree": 0, "disagree": 0, "too_close_to_tell": 1}, "mean_difference": -0.1, "mean_absolute_difference_as_percent_of_the_mean_size": 0.4, "mean_absolute_difference_in_changes_between_members_as_percent_of_their_mean_size": null}}}, {"quantity": "the polar phase's e33, in C/m²", "methods_and_checks": ["DFT, for one domain at 0 K, from structures that the learned potential PET-MAD proposed. Each functional has its own relaxations. Signs are for an axis along the polarisation, as counted from the fluorite structure. This quantity wasn't checked against measurements in HfO2 or ZrO2."], "members": [{"member": "n = 0 (Hf16Zr16O64)", "r²SCAN+rVV10": -1.52, "r²SCAN": -1.37, "PBEsol": -1.44, "LDA": -1.61, "HSE06": -1.35}, {"member": "n = 1 (Hf15Zr15YScO63)", "r²SCAN+rVV10": -1.35, "r²SCAN": -1.19, "PBEsol": -1.27, "LDA": -1.46, "HSE06": -1.16}, {"member": "n = 2 (Hf14Zr14Y2Sc2O62)", "note": "In every method the polar cell lies 33 to 42% of the way from the pure phase to the tetragonal phase, so its piezoelectric constants can be far from an undistorted one's.", "r²SCAN": 2.11, "PBEsol": 1.09, "HSE06": 1.82}]}, {"quantity": "the polar phase's d33 with its plane clamped, in pm/V", "methods_and_checks": ["DFT, for one domain at 0 K, from structures that the learned potential PET-MAD proposed. Each functional has its own relaxations. Signs are for an axis along the polarisation, as counted from the fluorite structure. This quantity wasn't checked against measurements in HfO2 or ZrO2."], "members": [{"member": "n = 0 (Hf16Zr16O64)", "r²SCAN+rVV10": -3.88, "r²SCAN": -3.48, "PBEsol": -3.82, "LDA": -4.16, "HSE06": -3.32}, {"member": "n = 1 (Hf15Zr15YScO63)", "r²SCAN+rVV10": -3.5, "r²SCAN": -3.08, "PBEsol": -3.44, "LDA": -3.8, "HSE06": -2.92}, {"member": "n = 2 (Hf14Zr14Y2Sc2O62)", "note": "In every method the polar cell lies 33 to 42% of the way from the pure phase to the tetragonal phase, so its piezoelectric constants can be far from an undistorted one's.", "r²SCAN": 6.43, "PBEsol": 2.25, "HSE06": 5.04}]}, {"quantity": "the tetragonal phase's mean static permittivity", "methods_and_checks": ["DFT, for one domain at 0 K, from structures that the learned potential PET-MAD proposed. Each functional has its own relaxations. Against measurements, the static permittivity of stress-free cells in r²SCAN+rVV10 had errors of −31 to +145% (8 values) in HfO2 and its alloys and −11 to +27% (6 values) in ZrO2 and its alloys."], "members": [{"member": "n = 0 (Hf16Zr16O64)", "r²SCAN+rVV10": 60.2, "r²SCAN": 77.3, "PBEsol": 63.4, "LDA": 46.2, "HSE06": 62.9}, {"member": "n = 1 (Hf15Zr15YScO63)", "note": "In r²SCAN the tetragonal cell has distorted with the cell's own period, and only 53% of the Hf and Zr that could have eight bonds keep them. That can halve its permittivity. The other methods are in a less distorted form.", "r²SCAN+rVV10": 51.3, "r²SCAN": 36.3, "PBEsol": 55.3, "LDA": 41.1, "HSE06": 55.5}, {"member": "n = 2 (Hf14Zr14Y2Sc2O62)", "note": "In r²SCAN+rVV10, r²SCAN, PBEsol and HSE06 the tetragonal cell has distorted with the cell's own period, and only 71 to 76% of the Hf and Zr that could have eight bonds keep them. That can halve its permittivity.", "r²SCAN+rVV10": 33.4, "r²SCAN": 35.5, "PBEsol": 35.4, "LDA": 31.9, "HSE06": 33.5}], "agreement": {"margin": 0.5, "all methods": {"on_each_member's_sign": {"agree": 3, "disagree": 0}, "on_each_pair's_order": {"agree": 3, "disagree": 0}}, "r²SCAN against r²SCAN+rVV10": {"on_each_member's_sign": {"agree": 3, "disagree": 0}, "on_each_pair's_order": {"agree": 3, "disagree": 0}, "mean_difference": 1.4, "mean_absolute_difference_as_percent_of_the_mean_size": 23.6, "mean_absolute_difference_in_changes_between_members_as_percent_of_their_mean_size": 119.8}, "PBEsol against r²SCAN+rVV10": {"on_each_member's_sign": {"agree": 3, "disagree": 0}, "on_each_pair's_order": {"agree": 3, "disagree": 0}, "mean_difference": 3.07, "mean_absolute_difference_as_percent_of_the_mean_size": 6.3, "mean_absolute_difference_in_changes_between_members_as_percent_of_their_mean_size": 7.5}, "LDA against r²SCAN+rVV10": {"on_each_member's_sign": {"agree": 3, "disagree": 0}, "on_each_pair's_order": {"agree": 3, "disagree": 0}, "mean_difference": -8.57, "mean_absolute_difference_as_percent_of_the_mean_size": 17.7, "mean_absolute_difference_in_changes_between_members_as_percent_of_their_mean_size": 46.6}, "HSE06 against r²SCAN+rVV10": {"on_each_member's_sign": {"agree": 3, "disagree": 0}, "on_each_pair's_order": {"agree": 3, "disagree": 0}, "mean_difference": 2.33, "mean_absolute_difference_as_percent_of_the_mean_size": 4.8, "mean_absolute_difference_in_changes_between_members_as_percent_of_their_mean_size": 15.3}}}, {"quantity": "the monoclinic phase's mean static permittivity", "methods_and_checks": ["DFT, for one domain at 0 K, from structures that the learned potential PET-MAD proposed. Each functional has its own relaxations. Against measurements, the static permittivity of stress-free cells in r²SCAN+rVV10 had errors of −31 to +145% (8 values) in HfO2 and its alloys and −11 to +27% (6 values) in ZrO2 and its alloys."], "members": [{"member": "n = 0 (Hf16Zr16O64)", "r²SCAN+rVV10": 18.5, "r²SCAN": 18.8, "PBEsol": 19.4, "LDA": 18.5, "HSE06": 18.1}, {"member": "n = 1 (Hf15Zr15YScO63)", "r²SCAN+rVV10": 18.2, "r²SCAN": 18.6, "PBEsol": 19.1, "LDA": 18.1, "HSE06": 17.9}, {"member": "n = 2 (Hf14Zr14Y2Sc2O62)", "r²SCAN+rVV10": 17.8, "r²SCAN": 18.3, "PBEsol": 18.8, "LDA": 17.7, "HSE06": 17.6}], "agreement": {"margin": 0.2, "all methods": {"on_each_member's_sign": {"agree": 3, "disagree": 0}, "on_each_pair's_order": {"agree": 2, "disagree": 0, "too_close_to_tell": 1}}, "r²SCAN against r²SCAN+rVV10": {"on_each_member's_sign": {"agree": 3, "disagree": 0}, "on_each_pair's_order": {"agree": 2, "disagree": 0, "too_close_to_tell": 1}, "mean_difference": 0.4, "mean_absolute_difference_as_percent_of_the_mean_size": 2.2, "mean_absolute_difference_in_changes_between_members_as_percent_of_their_mean_size": 28.6}, "PBEsol against r²SCAN+rVV10": {"on_each_member's_sign": {"agree": 3, "disagree": 0}, "on_each_pair's_order": {"agree": 3, "disagree": 0}, "mean_difference": 0.933, "mean_absolute_difference_as_percent_of_the_mean_size": 5.1, "mean_absolute_difference_in_changes_between_members_as_percent_of_their_mean_size": 14.3}, "LDA against r²SCAN+rVV10": {"on_each_member's_sign": {"agree": 3, "disagree": 0}, "on_each_pair's_order": {"agree": 3, "disagree": 0}, "mean_difference": -0.0667, "mean_absolute_difference_as_percent_of_the_mean_size": 0.4, "mean_absolute_difference_in_changes_between_members_as_percent_of_their_mean_size": 14.3}, "HSE06 against r²SCAN+rVV10": {"on_each_member's_sign": {"agree": 3, "disagree": 0}, "on_each_pair's_order": {"agree": 2, "disagree": 0, "too_close_to_tell": 1}, "mean_difference": -0.3, "mean_absolute_difference_as_percent_of_the_mean_size": 1.7, "mean_absolute_difference_in_changes_between_members_as_percent_of_their_mean_size": 28.6}}}]}